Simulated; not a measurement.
{"formula": "CsCoF6", "space_group": "C2/m", "property": "refractive index and optical absorption", "method": {"name": "r²SCAN+U by independent particles, moved to HSE06's gap, without excitons, local fields, phonons or spin–orbit coupling", "program": "dft", "known_error": "We have no test on magnets, and in our tests on 54 other crystals with direct gaps over 1.2 eV, it missed the refractive index measured below the gap by 3% on average."}, "notes": ["The onsets share the error of HSE06's gap. In our tests on 44 magnetic insulators of 3d metals, HSE06 missed the measured gap, mostly an edge of absorption, by 0.7 eV on average, and was usually too wide.", "The remaining notes are on the crystal's structure and ground state.", "In our tests on five chlorides and bromides, the gap in r²SCAN with a U was up to 1.5 eV too narrow. We have tested no fluoride, whose gap may be several eV too narrow.", "r²SCAN+U can choose the wrong magnetic order, or give one to a crystal that really has none.", "With a U, an order of the d orbitals can distort a crystal far more than it really does."], "caution": "Some of these results are doubtful; see the notes after them.", "structure": {"cell": {"a": 9.983, "b": 5.535, "c": 6.098, "beta": 125.09}, "sites": [["Cs", "2a", 0, 0, 0], ["Co", "2d", 0, 0.5, 0.5], ["F", "4i", 0.4154, 0, 0.6864], ["F", "8j", 0.1398, 0.2778, 0.7102]], "relaxed_in": "r²SCAN+U (U = 2.3 eV on Co)", "starting_structure": "a calculated one, made by putting other elements into a structure from the Materials Project or the Crystallography Open Database and relaxing it with the learned potential PET-OMat"}, "values": {"refractive_index_at_long_wavelengths": 1.73, "electronic_permittivity": 2.98, "refractive_index_at_589_nm": 1.8, "refractive_index_at_589_nm_by_polarisation": {"at 25° from c": 1.79, "at 60° from a": 1.81, "along b": 1.81}, "birefringence_at_long_wavelengths": 0.021, "birefringence_at_589_nm": 0.025, "abbe_number": 11, "onset_of_direct_absorption_at_1_per_μm_eV": 3.23, "onset_above_band_gap_eV": 0.17, "onset_of_direct_absorption_at_10_per_μm_eV": 3.84, "direct_absorption_at_589_nm_per_μm": 0, "efficiency_of_an_ideal_solar_cell_0.5_μm_thick_by_direct_absorption_percent": 1.7}, "ground_state": {"method": "r²SCAN+U", "program": "dft", "energy_above_hull_meV_per_atom": 0, "magnetic_order": "antiferromagnetic"}, "notes_on_the_results": {"notes": ["Every transition is moved up by 1.65 eV, which makes the least direct gap 3.10 eV, as in HSE06. The band gap in HSE06 is 3.07 eV, and without phonons nothing is absorbed between the two.", "The transition across r²SCAN+U's least direct gap is forbidden or nearly so: its Kane energy 2|p|²/m is under 0.01 eV. No transition at that point up to 3.0 eV higher has a mean Kane energy of 1 eV.", "Some polarisation reaches 1 per μm at 3.21 eV, and each has done so by 3.60 eV. But they don't all reach it at once until 3.75 eV.", "Up to 10 eV, the mean ε₂, smoothed by 0.1 eV, has 6 peaks, of which the lowest in energy and the most prominent are 6.2 at 4.0 eV, 3.0 at 4.9 eV, 5.6 at 6.6 eV and 2.8 at 7.5 eV.", "Sunlight (AM1.5G) offers 1.5 mA/cm² above the band gap of 3.07 eV, of which a film 500 nm thick on a mirror, with no reflection at its front, absorbs 0.7. With only the radiative loss of a perfect absorber with that gap, a film's efficiency would be 1.7%. That is as uncertain as the absorption near the edge.", "The shift exceeds the gap that it corrects, so the strength of the absorption near the edge is uncertain. Where that absorption is strong, the index is uncertain too, even at long wavelengths. In a magnet one shift for all transitions is crude, and those within an ion's own shell, which colour many such crystals, are missing.", "The remaining notes are on the crystal's structure and ground state.", "The crystal's relaxation began in space group R-3m with 8 atoms in the primitive cell, and didn't keep that symmetry."]}, "run_times": {"this_property": ["HSE06 single point (16 atoms, 32 k-points, spin-polarised): 74 s on 16 vCPUs (Intel Xeon).", "r²SCAN+U single point with independent-particle optics (16 atoms, 144 k-points, 72-point k-mesh for the optics, 134 bands, k·p interpolation between the k-points, spin-polarised): 86 s on 16 vCPUs (Intel Xeon).", "r²SCAN+U single point with independent-particle optics (16 atoms, 144 k-points, 1 k-point for the optics, 32 empty bands, spin-polarised): 92 s on 16 vCPUs (Intel Xeon).", "Together these used 67 vCPU-minutes."]}}